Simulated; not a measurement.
{"formula": "Ag2Pb2NpO6", "space_group": "C2/m", "property": "magnetic ground state among collinear orders", "method": {"name": "r²SCAN", "program": "dft", "known_error": "On compounds of Ce, Yb and the actinides in our tests, it told rightly whether a magnet has a net moment or is an antiferromagnet in 29 of 41, and gave moments to 30 of 43 that have no magnetic order."}, "notes": ["The moments are spins alone, and a site's is that within a sphere whose radius is about 0.4 of its atom's shortest bond.", "A label such as O1 counts that element's sites, in the structure's order.", "The values with spin–orbit coupling rest on a further run, with no atom moved and the spins started along c. All the others leave it out. A small change in an actinide's spin doesn't show that the coupling matters little.", "A partly filled 5f shell has several states in r²SCAN, and a calculation can end in one that is up to 0.1 eV per atom above the lowest, with another gap and another ranking of the magnetic orders.", "The moments on neptunium are the spins alone, without the orbital moment, which opposes the spin and is usually as large or larger. The real moments on neptunium, and their order, may be quite different, or they may vanish.", "r²SCAN puts the filled 5f levels of neptunium too high and the empty ones too low, so the real gap may be much wider than r²SCAN's, as it was by 1.5 to 2 eV in our tests of three dioxides.", "With spin–orbit coupling a gap in r²SCAN is usually too narrow, so it needn't be nearer the real one than the gap without."], "caution": "Some of these results are doubtful; see the notes after them.", "structure": {"cell": {"a": 6.657, "b": 10.732, "c": 6.396, "beta": 104.7}, "sites": [["Ag", "4g", 0, 0.1522, 0], ["Pb", "4h", 0, 0.3292, 0.5], ["Np", "2c", 0, 0, 0.5], ["O", "4i", 0.2606, 0, 0.6885], ["O", "8j", 0.1102, 0.1581, 0.3309]], "relaxed_in": "r²SCAN", "starting_structure": "a calculated one from the Alexandria database"}, "values": {"magnetic_order": "ferromagnetic", "kind_of_order_is_decided_in_this_method": false, "net_moment_μB_per_formula_unit": 1.0, "magnetisation_T": 0.053, "site_moments_μB": {"Np": 0.87, "O1": -0.04}, "with_spin_orbit": {"sizes_of_spin_moments_μB": {"Np": 0.8}, "net_spin_moment_μB_per_formula_unit": 0.93}, "without_it_on_the_same_k_points": {"sizes_of_spin_moments_μB": {"Np": 0.87}, "net_spin_moment_μB_per_formula_unit": 1.0}, "list_of_orders": [{"order": "spins opposed in none of the Np–Np pairs at 6.31 Å and all at 6.40 Å", "energy_meV_per_magnetic_atom": -0.1}, {"order": "parallel spins", "energy_meV_per_magnetic_atom": 0}, {"order": "spins opposed in half of the Np–Np pairs at 6.31 Å and all at 6.40 Å", "energy_meV_per_magnetic_atom": 0.1}, {"order": "spins opposed in half of the Np–Np pairs at 6.31 Å and none at 6.40 Å", "energy_meV_per_magnetic_atom": 0.1}, {"order": "spins opposed in all of the Np–Np pairs at 6.31 Å and all at 6.40 Å", "energy_meV_per_magnetic_atom": 0.1}]}, "ground_state": {"method": "r²SCAN", "program": "dft", "energy_above_hull_meV_per_atom": 80}, "notes_on_the_results": {"notes": ["By their coarse meshes of k-points, the list's energies can be several meV off.", "The lowest orders that were compared lie within 1 meV per magnetic atom of each other, so in this method the crystal would order only below about 10 K, if at all, unless other pairs of spins couple more strongly.", "The magnetic order is undecided, since the lowest states are too close to rank with confidence. One of them has opposed spins and no net moment, and the values are for another.", "No state is clearly lower than this one, of those found from seven collinear starts. The list's distances and energies, per Np, are from rougher runs with fewer k-points, on the structure relaxed from parallel spins. With the full k-points, and relaxed only where that promised a gain, the best other state lies 0.1 meV per Np lower. That is so slight that parallel spins are shown by convention. The gap depends on the order: in r²SCAN and on the same k-points, another state, with opposed spins and no net moment, has a gap that is 0.10 eV wider. The list leaves out further states, from +0.2 up."]}}